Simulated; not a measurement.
{"formula": "GeVO2", "space_group": "C2/m", "property": "electric field gradients and quadrupole couplings", "method": {"name": "r²SCAN+U (U = 1 eV on V)", "program": "dft", "known_error": "In our tests on 74 crystals, none a known magnet or with a U, 83 quadrupole couplings lay typically 10% from the measured ones, but small ones can be far off, and in four salts with nearly degenerate d orbitals Fe's Mössbauer splittings were mostly 1.6 to 3 times too large."}, "notes": ["The gradients are for atoms at rest. Vzz is the tensor's principal value of largest size. A coupling is the size of eQVzz/h, for the isotope's tabulated quadrupole moment Q (Stone, IAEA, INDC(NDS)-0833, 2021).", "The gradients are those of the magnetic state, whose order, uneven filling of the orbitals or slight distortion can give a site a gradient or an asymmetry that the structure's symmetry forbids. Where it makes a site's atoms differ, the largest is given. An NQR line leaves out the hyperfine field of that order, which would split it.", "The remaining notes are on the crystal's structure and ground state.", "r²SCAN+U can choose the wrong magnetic order, or give one to a crystal that really has none.", "With a U, an order of the d orbitals can distort a crystal far more than it really does."], "caution": "Some of these results are doubtful; see the notes after them.", "values": {"sites": {"Ge": {"Vzz_1e21_V_per_m2": 7.84, "asymmetry": 0.09, "isotope": "73Ge", "quadrupole_coupling_size_MHz": 37.2, "highest_NQR_line_MHz": 6.19}, "V": {"Vzz_1e21_V_per_m2": -7.07, "asymmetry": 0.62, "Vzz_axis": "at 75° to its shortest bond (to O)", "isotope": "51V", "quadrupole_coupling_size_MHz": 8.89, "highest_NQR_line_MHz": 1.83}, "O": {"Vzz_1e21_V_per_m2": 3.98, "asymmetry": 0.27, "isotope": "17O", "quadrupole_coupling_size_MHz": 2.47, "highest_NQR_line_MHz": 0.729}}}, "structure": {"cell": {"a": 5.191, "b": 2.938, "c": 6.555, "beta": 104.27}, "sites": [["Ge", "2a", 0, 0, 0], ["V", "2d", 0, 0.5, 0.5], ["O", "4i", 0.108, 0, 0.333]], "relaxed_in": "r²SCAN+U (U = 1 eV on V)", "starting_structure": "a calculated one from the Alexandria database"}, "ground_state": {"method": "r²SCAN+U", "program": "dft", "energy_above_hull_meV_per_atom": 180, "magnetic_order": "antiferromagnetic"}, "notes_on_the_results": {"notes": ["By Löwdin's projections, V's d orbitals hold 3.31 electrons, and dxy + dx²−y² − (dxz + dyz)/2 − dz² is −0.58, with z along the axis of Vzz. These counts move charge from anions to cations, so they compare only between sites with like neighbours, and to about 0.03 electron. A positive imbalance makes Vzz more positive, but uneven p orbitals, which aren't counted, often outweigh it.", "At Ge and O, a coarser mesh of k-points may change the gradient by up to a quarter, or by 0.04 × 10²¹ V/m² where it is small.", "The remaining notes are on the crystal's structure and ground state.", "The crystal's relaxation began in space group R-3m with 4 atoms in the primitive cell, and didn't keep that symmetry.", "Against the structure on which the magnetic orders were first compared, the lowest one's relaxation strains the crystal by up to 1.4%.", "The electrons with a U may settle in several states, and this is the lowest that a search found in this cell.", "The crystal comes out as a metal with its U, which suits insulators: a U favours moments, and an order of charges or orbitals that would open a gap can be missed."]}, "run_times": {"this_property": ["r²SCAN+U single point with electric field gradients, 2 runs (8 atoms, spin-polarised): 28 s (1,920 k-points) and 95 s (4,680 k-points) on 16 vCPUs (AMD EPYC).", "r²SCAN+U single point (8 atoms, 3,136 k-points, spin-polarised): 73 s on 16 vCPUs (AMD EPYC).", "Together these used 52 vCPU-minutes."]}}